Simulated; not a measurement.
{"formula": "Ba7Tl3O2", "space_group": "Cmmm", "property": "plasma frequency and Fermi velocity", "method": {"name": "r²SCAN", "program": "The DFT code and BoltzTraP2 26.3.1", "known_error": "In our tests on 28 metals, its plasma frequencies missed the measured ones by 13% in the median and were mostly too high, most of all in the magnets Fe and FeSn, at 1.7 and 2.6 times the measured."}, "notes": ["BoltzTraP2 interpolated the bands from 651 irreducible k-points. The sums over the Fermi surface are at 300 K, without spin–orbit coupling. The plasma frequency is Drude's, unscreened. All electrons are taken to have one mean free path λ, which isn't calculated. Correlations that make electrons heavier are left out.", "These are the figures of the magnetic order that is given, and can change much with that order."], "caution": "The crystal's structure or ground state is in some doubt; see the notes after the results.", "structure": {"cell": {"a": 5.451, "b": 26.511, "c": 5.533}, "sites": [["Ba", "2a", 0, 0, 0], ["Ba", "4i", 0, 0.2052, 0], ["Ba", "4i", 0, 0.401, 0], ["Ba", "4j", 0, 0.1062, 0.5], ["Tl", "2c", 0.5, 0, 0.5], ["Tl", "4j", 0, 0.2953, 0.5], ["O", "4i", 0, 0.1041, 0]], "relaxed_in": "r²SCAN", "starting_structure": "a calculated one from the Alexandria database"}, "values": {"plasma_frequency_eV": 1.81, "rms_fermi_velocity_1e5_m_per_s": 2.82, "resistivity_times_mean_free_path_1e-16_ohm_m2": 45.7, "lowest_plasma_frequency_eV": 1.25, "highest_plasma_frequency_eV": 2.05, "resistivity_times_mean_free_path_along_best_axis_1e-16_ohm_m2": 36.0, "resistivity_times_mean_free_path_along_worst_axis_1e-16_ohm_m2": 96.8, "spin_polarisation_of_current_percent": -20}, "ground_state": {"method": "r²SCAN", "program": "dft", "energy_above_hull_meV_per_atom": 11, "magnetic_order": "ferromagnetic"}, "notes_on_the_results": {"notes": ["The plasma frequency is 2.05 eV along c, 2.03 along a and 1.25 along b, with a root mean square of 1.81.", "The resistivity times λ is 36.0 × 10⁻¹⁶ Ω m² along c, 36.4 along a and 96.8 along b, with a harmonic mean of 45.7.", "The mean plasma frequency is 1.15 eV for the majority spin and 1.41 eV for the minority spin, which add in squares. In these sums the two spins have 0.17 and 0.35 states per eV and atom, with root-mean-square velocities of 3.12 and 2.67 × 10⁵ m/s. With one relaxation time, the current's spin polarisation is 20%, in favour of the minority spin.", "The remaining notes are on the crystal's structure and ground state.", "DFT often gives a metal weak moments that the real one lacks, so this one's may not be real.", "The moments vanish in a run with spin–orbit coupling, so the magnetic order that is given may exist only without it."]}, "run_times": {"this_property": ["r²SCAN single point with band energies, 7 runs (12 atoms, 270 k-points, spin-polarised): from 20 s (bands at 50 k-points) to 3.7 min (bands at 320 k-points) on 16 vCPUs, summing to 13 min.", "BoltzTraP2, band interpolation and Boltzmann transport, 4 runs (12 atoms): from 3 s (15 bands, 50 irreducible k-points) to 4 s (16 bands, 651 irreducible k-points) on 4 vCPUs (Intel Xeon), summing to 13 s.", "Together these used 3.5 vCPU-hours."]}}